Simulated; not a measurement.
{"formula": "Sc4RuCu2", "space_group": "R-3m", "property": "Bader charges", "method": {"name": "r²SCAN, with Bader's analysis of the density", "program": "our DFT code", "known_error": "In our tests on over 100 crystals, our DFT code's and VASP's mean charges of an element differed by 0.01 e in the median, and by about 0.3 e at most, in perchlorates, where our DFT code's match a calculation with all the electrons."}, "notes": ["Sites are numbered by element in the order of the structure's list, and are given only where an element's atoms differ by 0.05 e or more.", "A Bader charge is not an oxidation state: in a salt it's usually smaller, and in an alloy it also counts how the atoms share the space.", "Our own script averages the atoms' charges, and gives any maximum of the density on a bond between two like atoms of a non-metal or metalloid to those atoms.", "Electrons between the atoms, as in an electride, count as an atom's unless the density has a maximum there."], "values": {"mean_charges_e": {"Sc": 1.41, "Ru": -1.96, "Cu": -1.85}, "charges_of_unlike_sites_e": {"Sc1": 1.36, "Sc2": 1.46}, "mean_basin_volumes_Å3": {"Sc": 12.8, "Ru": 25.4, "Cu": 27.0}}, "structure": {"cell": {"a": 4.537, "c": 21.991}, "sites": [["Sc", "6c", 0, 0, 0.1243], ["Sc", "6c", 0, 0, 0.3768], ["Ru", "3a", 0, 0, 0], ["Cu", "6c", 0, 0, 0.2552]], "relaxed_in": "r²SCAN", "starting_structure": "a calculated one from the Alexandria database"}, "ground_state": {"method": "r²SCAN", "program": "our DFT code", "energy_above_hull_meV_per_atom": 79, "magnetic_order": "none"}, "run_times": {"this_property": ["Our DFT code, r²SCAN single point with Bader charges (7 atoms, 864 k-points): 26 s on 4 vCPUs (Intel Xeon)."]}}